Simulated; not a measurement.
{"formula": "La2Mg3Co2", "space_group": "C2/m", "property": "altermagnetism and spin splitting", "method": {"name": "r²SCAN", "program": "dft", "known_error": "Its classing of a given order agreed with a second analysis for all 137 antiferromagnets in our tests, so it is as sure as the calculated order and structure."}, "notes": ["The remaining notes are on the crystal's structure and ground state.", "r²SCAN puts the magnetic metals Cr, Fe and Co too low in energy beside many of their compounds, so one that has been made can seem unstable, most of all where that element is among its competing phases.", "r²SCAN can give a metal moments that are too large, or that the real one lacks, and can choose the wrong order."], "structure": {"cell": {"a": 10.419, "b": 4.33, "c": 7.346, "beta": 97.01}, "sites": [["La", "4i", 0.3689, 0, 0.6396], ["Mg", "2a", 0, 0, 0], ["Mg", "4i", 0.3278, 0, 0.1381], ["Co", "4i", 0.0661, 0, 0.6307]], "relaxed_in": "r²SCAN", "starting_structure": "a calculated one from the Alexandria database"}, "values": {"is_altermagnet": false, "largest_spin_moment_within_a_sphere_μB": 1.54}, "ground_state": {"method": "r²SCAN", "program": "dft", "energy_above_hull_meV_per_atom": 109, "magnetic_order": "antiferromagnetic"}, "notes_on_the_results": {"notes": ["In the calculated order, spins are parallel out to 2.22 Å, and opposed in all of the Co–Co pairs at 4.33 Å and in all at 4.87 Å. The real crystal's pattern can be another.", "It isn't an altermagnet, since a translation takes one spin's atoms to the other's, which makes the two spins' bands the same at every k-point. None of the orders that were searched is one."]}}